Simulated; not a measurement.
{"formula": "KLi2Tl3I6", "space_group": "C2/m", "property": "electric field gradients and quadrupole couplings", "method": {"name": "r²SCAN+rVV10", "program": "dft", "known_error": "In our tests on 74 crystals, 83 quadrupole couplings of various elements lay typically 10% from the measured ones, and within 25% four times in five, though small ones can be far off."}, "notes": ["The gradients are for atoms at rest. Vzz is the tensor's principal value of largest size. A coupling is the size of eQVzz/h, for the isotope's tabulated quadrupole moment Q (Stone, IAEA, INDC(NDS)-0833, 2021). A site's number counts its element's sites in the structure's order.", "Spin–orbit coupling is left out, which can move the gradients at and beside Tl and I. In our tests it moved some heavy elements' by next to nothing, and Bi's in Bi₂Se₃ by over half.", "We haven't compared a gradient at Tl1 and Tl2 with measurement, so the known error doesn't cover it.", "The remaining notes are on the crystal's structure and ground state.", "Without spin–orbit coupling, the gap in r²SCAN+rVV10 of a halide of Tl or Pb is typically about 10% too narrow.", "With spin–orbit coupling a gap in r²SCAN+rVV10 is usually too narrow, so it needn't be nearer the real one than the gap without."], "caution": "The crystal's structure or ground state is in some doubt; see the notes after the results.", "structure": {"cell": {"a": 20.519, "b": 4.673, "c": 9.562, "beta": 105.29}, "sites": [["K", "2a", 0, 0, 0], ["Li", "4i", 0.3252, 0, 0.6564], ["Tl", "2c", 0, 0, 0.5], ["Tl", "4i", 0.3405, 0, 0.174], ["I", "4i", 0.1734, 0, 0.1089], ["I", "4i", 0.1776, 0, 0.5649], ["I", "4i", 0.4743, 0, 0.7376]], "relaxed_in": "r²SCAN+rVV10", "starting_structure": "a calculated one from the Alexandria database"}, "values": {"sites": {"K": {"Vzz_1e21_V_per_m2": 0.93, "asymmetry": 0.8, "isotope": "39K", "quadrupole_coupling_size_MHz": 1.36, "highest_NQR_line_MHz": 0.75}, "Li": {"Vzz_1e21_V_per_m2": -0.057, "asymmetry": 0.26, "isotope": "7Li", "quadrupole_coupling_size_MHz": 0.055, "highest_NQR_line_MHz": 0.028}, "Tl1": {"Vzz_1e21_V_per_m2": 8.72, "asymmetry": 0.37}, "Tl2": {"Vzz_1e21_V_per_m2": -3.75, "asymmetry": 0.71}, "I1": {"Vzz_1e21_V_per_m2": 1.72, "asymmetry": 0.17, "Vzz_axis": "along c", "isotope": "127I", "quadrupole_coupling_size_MHz": 28.6, "highest_NQR_line_MHz": 8.54}, "I2": {"Vzz_1e21_V_per_m2": 4.35, "asymmetry": 0.62, "Vzz_axis": "at 48° to its shortest bond (to Li)", "isotope": "127I", "quadrupole_coupling_size_MHz": 72.4, "highest_NQR_line_MHz": 20.4}, "I3": {"Vzz_1e21_V_per_m2": 5.27, "asymmetry": 0.44, "Vzz_axis": "at 21° to its shortest bond (to Li)", "isotope": "127I", "quadrupole_coupling_size_MHz": 87.6, "highest_NQR_line_MHz": 25.4}}}, "ground_state": {"method": "r²SCAN+rVV10", "program": "dft", "energy_above_hull_meV_per_atom": 41, "magnetic_order": "none"}, "notes_on_the_results": {"notes": ["By Löwdin's projections, I1's p orbital along the axis of Vzz holds 1.81 electrons, and the two across it 1.82 each on average; I2's p orbital along the axis of Vzz holds 1.79 electrons, and the two across it 1.84 each on average; I3's p orbital along the axis of Vzz holds 1.81 electrons, and the two across it 1.83 each on average. These counts move charge from anions to cations, so they compare only between sites with like neighbours, and to about 0.03 electron. In our tests an imbalance of under 0.2 electron followed the gradient poorly.", "The remaining notes are on the crystal's structure and ground state.", "The crystal's relaxation moved far from the starting structure."]}, "run_times": {"this_property": ["r²SCAN+rVV10 single point with electric field gradients (12 atoms, 96 k-points): 19 s on 16 vCPUs (Intel Xeon).", "r²SCAN+rVV10 single point (12 atoms, 96 k-points): 21 s on 16 vCPUs (Intel Xeon).", "Together these used 11 vCPU-minutes."]}}